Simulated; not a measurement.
{"material": "amorphous Ti₅₄Sr₂₂Zr₁₅Hf₉ oxide", "family": "amorphous high-κ oxides", "design": {"base": "Ti", "second": "Zr", "second_percent": 15, "third": "Hf", "third_percent": 9, "fourth": "Sr", "fourth_percent": 22, "nitrogen": 0}, "nominal_atomic_percent": {"Hf": 3.24, "O": 64.03, "Sr": 7.91, "Ti": 19.42, "Zr": 5.4}, "method": "One cell of this glass, which learned potentials quenched from the melt and DFT then relaxed. One cell's values scatter about the glass's. Springs kept the hot anions from pairing. So fast a quench leaves more disorder than a real glass has, and the composition may really crystallise or unmix. VASP then calculated the cells in r²SCAN+rVV10 at one k-point, without spin. A cell counts as relaxed if no force is over 0.15 eV/Å. A learned potential proposes how the ions follow a strain or a field, and directions in which it slides are pinned. That can leave one cell's modulus a fifth too high. The moduli are Voigt's averages, an upper bound. Neighbours are counted within 1.32 times the cation's usual distance to its three nearest anions, and their means are over the cations. The mean bond length averages each kind of bond's median. The formation energy is from the elements' crystals and molecules, whose runs had their own cutoff and k-meshes, with no correction. The electrons' responses are plain r²SCAN's. The spectrum is of independent electrons on a finer mesh, with the empty bands raised by HSE06's shift. Tauc's line is fitted where α is 30,000 to 200,000 per cm, and no gap is given where it ends well below the cells' lowest transitions. The index is at 633 nm, from ε∞ in a finite field, with that spectrum's dispersion.", "check_against_measurements": {"summary": "Against measurements on dense films and bulk glasses of oxides and oxynitrides, this method's mean error, and its root-mean-square error in a change, were: density 1% low and 5% (45 cases); Young's modulus 18% low and 21% (29 cases); index 1% high and 3% (34 cases); dielectric constant κ 3% low and 37% (76 cases); Tauc gap 13% low and 23% (31 cases, and 1 with no value). Over amorphous materials of all sorts, they were 1% high and 2% for 50 bond lengths, and 1% high and 13% for 53 coordination numbers. No formation energy or thermal conductivity was compared.", "properties": {"density": {"bar": "met", "least_change_taken_as_resolved": "12%"}, "Young's modulus": {"bar": "missed, with an error in a change of 21% (23% among films), against a bar of 11% and 64% for predicting no change", "least_change_taken_as_resolved": "26%"}, "refractive index": {"bar": "missed, with an error in a change of 4.1% among films, against a bar of 3.5% and 19% for predicting no change", "least_change_taken_as_resolved": "7%"}, "dielectric constant κ": {"bar": "missed, with an error in a change of 37% (45% among films), against a bar of 15% and 90% for predicting no change", "least_change_taken_as_resolved": "57%"}, "Tauc gap": {"bar": "missed, with an error in a change of 23%, against a bar of 9% and 39% for predicting no change", "least_change_taken_as_resolved": "26%"}, "mean bond length": {"bar": "missed, with an error in a change of 2.7% among films, against a bar of 2% and 22% for predicting no change", "least_change_taken_as_resolved": "4%"}, "mean coordination number": {"bar": "missed, with an error in a change of 13% (15% among films), against a bar of 10% and 69% for predicting no change", "least_change_taken_as_resolved": "17%"}}}, "atoms_in_the_cell": {"Hf": 3, "O": 64, "Sr": 8, "Ti": 19, "Zr": 6}, "density_g_per_cm3": 4.811, "youngs_modulus_gpa": 104.53, "mean_coordination": 6.0, "mean_bond_length_angstrom": 2.136, "formation_energy_ev_per_atom": -3.452, "static_dielectric_constant": 20.953, "refractive_index": 2.143, "tauc_gap_ev": 4.32, "bulk_modulus_gpa": 92.185, "shear_modulus_gpa": 39.866, "electronic_dielectric_constant": 4.391, "hse06_gap_between_levels_at_gamma_ev": 4.155, "failures": [], "structure_from_the_learned_potential": {"cubic_cell_side_angstrom": 10.9, "positions_angstrom": {"Hf": [[1.57, 7.731, 2.005], [2.177, 3.053, 6.859], [6.373, 10.516, 4.19]], "O": [[2.768, 9.388, 4.993], [7.666, 5.611, 3.004], [9.039, 10.138, 8.24], [0.502, 4.117, 7.191], [10.703, 6.992, 9.629], [4.309, 8.981, 10.891], [8.28, 6.758, 5.501], [6.185, 1.428, 5.129], [6.146, 2.936, 10.071], [5.446, 5.491, 8.398], [7.929, 9.494, 10.803], [8.267, 10.803, 5.296], [3.911, 2.924, 5.551], [1.52, 2.022, 8.491], [7.551, 2.442, 2.385], [0.866, 10.849, 3.618], [2.607, 6.857, 9.037], [2.028, 9.109, 7.35], [0.57, 5.985, 1.529], [2.995, 9.248, 2.318], [9.043, 4.371, 1.129], [3.906, 10.41, 8.722], [2.135, 6.595, 3.798], [6.366, 0.551, 7.72], [0.038, 8.16, 3.456], [0.243, 3.273, 2.539], [8.268, 4.972, 7.576], [7.088, 8.314, 7.205], [4.462, 8.215, 7.935], [6.357, 7.484, 1.092], [3.531, 6.81, 1.409], [1.747, 3.844, 4.585], [1.487, 10.583, 9.559], [8.306, 5.947, 10.323], [3.322, 1.452, 10.878], [3.108, 6.917, 6.089], [0.396, 6.787, 6.866], [9.19, 10.052, 2.13], [3.754, 4.387, 10.554], [0.054, 4.527, 9.973], [6.057, 3.285, 7.399], [10.403, 5.394, 4.133], [4.958, 7.738, 3.565], [8.909, 7.293, 1.577], [10.597, 9.291, 5.734], [4.89, 2.78, 2.676], [1.32, 8.574, 0.276], [9.036, 1.832, 7.443], [5.494, 9.431, 5.546], [4.568, 4.961, 3.72], [9.798, 1.534, 3.663], [2.903, 4.763, 7.746], [2.502, 1.663, 3.189], [6.173, 9.871, 2.088], [3.956, 2.34, 8.23], [0.823, 1.795, 5.719], [2.651, 4.245, 2.174], [7.169, 4.093, 5.174], [9.843, 1.79, 0.456], [3.718, 0.516, 6.402], [4.559, 0.192, 3.493], [5.552, 6.358, 5.903], [7.774, 8.695, 3.919], [5.962, 4.838, 1.305]], "Sr": [[8.568, 3.348, 9.457], [10.25, 10.258, 10.765], [6.177, 9.385, 9.161], [0.337, 0.11, 7.406], [5.529, 1.279, 0.999], [9.544, 3.591, 5.809], [9.19, 7.546, 7.783], [1.478, 2.995, 0.356]], "Ti": [[6.708, 4.902, 6.789], [4.061, 6.544, 4.472], [10.168, 5.883, 0.04], [4.791, 8.397, 1.628], [3.498, 3.173, 3.776], [2.881, 10.572, 3.563], [7.492, 5.927, 1.069], [5.249, 1.697, 6.622], [9.353, 2.676, 1.901], [8.121, 0.349, 7.154], [1.021, 4.909, 3.256], [6.736, 7.834, 5.597], [2.909, 0.987, 9.248], [0.738, 1.845, 3.914], [3.727, 9.648, 6.717], [4.08, 5.04, 1.288], [4.947, 3.713, 9.097], [7.795, 8.959, 1.538], [3.972, 6.467, 7.729]], "Zr": [[1.021, 5.619, 8.395], [9.111, 6.891, 3.685], [9.831, 10.214, 4.034], [2.65, 8.873, 9.561], [6.509, 3.916, 3.307], [1.239, 7.982, 5.534]]}}, "structure_relaxed_by_dft": {"cubic_cell_side_angstrom": 10.866, "positions_angstrom": {"Hf": [[1.581, 7.708, 1.999], [2.17, 3.036, 6.837], [6.354, 10.482, 4.183]], "O": [[2.746, 9.355, 4.973], [7.65, 5.585, 2.983], [8.995, 10.097, 8.215], [0.497, 4.097, 7.177], [10.658, 6.981, 9.598], [4.3, 8.982, 10.863], [8.228, 6.724, 5.479], [6.169, 1.446, 5.089], [6.149, 2.905, 10.038], [5.445, 5.472, 8.393], [7.885, 9.502, 10.767], [8.232, 10.772, 5.282], [3.898, 2.921, 5.533], [1.516, 2.032, 8.485], [7.526, 2.412, 2.372], [0.866, 10.819, 3.593], [2.606, 6.818, 9.024], [2.003, 9.079, 7.335], [0.57, 5.964, 1.542], [2.998, 9.218, 2.322], [9.02, 4.345, 1.121], [3.9, 10.392, 8.674], [2.134, 6.565, 3.789], [6.337, 0.547, 7.681], [0.043, 8.136, 3.447], [0.228, 3.268, 2.538], [8.267, 4.958, 7.556], [7.04, 8.254, 7.2], [4.418, 8.195, 7.946], [6.339, 7.469, 1.087], [3.528, 6.791, 1.399], [1.729, 3.81, 4.571], [1.49, 10.552, 9.537], [8.272, 5.911, 10.277], [3.319, 1.444, 10.864], [3.102, 6.934, 6.07], [0.394, 6.758, 6.841], [9.187, 10.006, 2.105], [3.724, 4.357, 10.502], [0.062, 4.522, 9.953], [6.039, 3.275, 7.365], [10.381, 5.403, 4.147], [4.972, 7.718, 3.566], [8.891, 7.265, 1.546], [10.545, 9.264, 5.725], [4.863, 2.784, 2.633], [1.325, 8.535, 0.272], [9.011, 1.831, 7.425], [5.475, 9.409, 5.548], [4.567, 4.938, 3.738], [9.762, 1.523, 3.66], [2.908, 4.759, 7.684], [2.489, 1.66, 3.165], [6.155, 9.841, 2.091], [3.947, 2.328, 8.193], [0.831, 1.77, 5.716], [2.644, 4.241, 2.176], [7.158, 4.089, 5.161], [9.833, 1.781, 0.441], [3.688, 0.522, 6.359], [4.554, 0.206, 3.479], [5.509, 6.329, 5.907], [7.767, 8.682, 3.897], [5.936, 4.82, 1.304]], "Sr": [[8.568, 3.337, 9.431], [10.223, 10.212, 10.725], [6.16, 9.367, 9.127], [0.322, 0.113, 7.406], [5.519, 1.254, 0.994], [9.525, 3.58, 5.79], [9.163, 7.532, 7.748], [1.464, 2.976, 0.359]], "Ti": [[6.704, 4.895, 6.77], [4.044, 6.526, 4.461], [10.124, 5.879, 0.05], [4.775, 8.39, 1.633], [3.486, 3.167, 3.756], [2.873, 10.553, 3.567], [7.455, 5.914, 1.054], [5.224, 1.699, 6.585], [9.322, 2.661, 1.888], [8.088, 0.353, 7.129], [1.007, 4.903, 3.249], [6.692, 7.798, 5.585], [2.9, 0.984, 9.232], [0.734, 1.847, 3.908], [3.701, 9.617, 6.706], [4.061, 5.016, 1.262], [4.948, 3.688, 9.061], [7.774, 8.935, 1.527], [3.967, 6.43, 7.703]], "Zr": [[1.016, 5.601, 8.378], [9.078, 6.882, 3.668], [9.801, 10.185, 4.019], [2.656, 8.836, 9.528], [6.488, 3.893, 3.296], [1.22, 7.949, 5.503]]}}, "run_times": ["melt and quench on the learned potential PET-MAD-S 1.6 (with VASP's single points, to correct its pressure), 6 runs (97 to 103 atoms): 6,710 to 7,670 s each on 4 vCPUs (AMD EPYC).", "r²SCAN+rVV10 relaxation in VASP, 6 runs (97 to 103 atoms): 359 to 2,051 s each on 16 vCPUs (AMD EPYC, Intel Xeon).", "r²SCAN response to a field in VASP, 4 runs (97 to 100 atoms): 945 to 2,311 s each on 16 vCPUs (AMD EPYC, Intel Xeon).", "r²SCAN+rVV10 force constants in VASP, 4 runs (97 to 100 atoms): 783 to 1,167 s each on 16 vCPUs (AMD EPYC, Intel Xeon).", "r²SCAN+rVV10 elastic constants in VASP, 6 runs (97 to 103 atoms): 1,172 to 2,139 s each on 16 vCPUs (AMD EPYC, Intel Xeon).", "HSE06 levels in VASP, 4 runs (97 to 100 atoms): 304 to 682 s each on 16 vCPUs (AMD EPYC).", "r²SCAN optical spectrum in VASP, 4 runs (97 to 100 atoms): 961 to 1,418 s each on 16 vCPUs (AMD EPYC)."]}